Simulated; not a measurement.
{"formula": "MgNiIn", "space_group": "P2_1/m", "property": "relaxed structure and formation energy", "method": {"name": "r²SCAN", "program": "dft", "known_error": "On alloys and other crystals with few anions or none in our tests, it missed measured formation enthalpies by 0.05 eV per atom and volumes by 1.5% on average. Its competing phases and elements may have used any of our builds. Put on one zero, their energies agreed within 0.13 meV per atom in nine of ten, but about one magnetic run in fifty ended in another state."}, "notes": ["A learned potential took the relaxation's first steps, and DFT finished it. No distortion of lower symmetry was looked for, except any that an order of spins or orbitals brings, so the crystal may be unstable against one.", "The hull is built from a list of measured and predicted phases of these elements, in the same method. Most of those were relaxed by a learned potential and then loosely by DFT, which in a few left the potential's cell as it was.", "In our tests the cohesive energies of 22 transition metals missed by 0.4 eV per atom on average, and a compound carries its elements' errors in proportion.", "The states at the Fermi level are averaged over about 0.1 eV.", "The formation energy is relative to hcp Mg, ferromagnetic fcc Ni and tetragonal In."], "structure": {"cell": {"a": 5.131, "b": 4.37, "c": 5.321, "beta": 107.84}, "sites": [["Mg", "2e", 0.1128, 0.25, 0.3819], ["Ni", "2e", 0.1093, 0.25, 0.8888], ["In", "2e", 0.6131, 0.25, 0.8776]], "relaxed_in": "r²SCAN", "before_relaxation": {"source": "a calculated one from the Alexandria database", "space_group": "P2_1/m", "cell": {"a": 5.213, "b": 4.391, "c": 5.35, "beta": 108.05}, "sites": [["Mg", "2e", 0.1111, 0.25, 0.3823], ["Ni", "2e", 0.1093, 0.25, 0.89], ["In", "2e", 0.6103, 0.25, 0.8709]]}}, "values": {"formation_energy_eV_per_atom": -0.147, "energy_above_hull_meV_per_atom": 71, "cohesive_energy_eV_per_atom": 3.07, "band_gap_eV": 0.0, "states_at_fermi_level_per_eV_per_atom": 0.41, "unenhanced_sommerfeld_coefficient_mJ_per_K2_per_mol_of_atoms": 0.97, "density_g_per_cm3": 5.78, "volume_Å3_per_atom": 18.93, "magnetic_order": "none", "dimensions_of_bonding": 3, "is_polar": false, "nearest_neighbours_Å": {"Ni–In": 2.53, "Mg–Ni": 2.62}, "neighbours": {"Mg": "4 Ni (1 at 2.62, 2 at 2.67 and 1 at 2.70 Å), 2 Mg at 2.93 Å and 4 In (1 at 3.07, 1 at 3.09 and 2 at 3.14 Å)", "Ni": "4 In (1 at 2.53, 1 at 2.60 and 2 at 2.70 Å), 4 Mg (1 at 2.62, 2 at 2.67 and 1 at 2.70 Å) and 2 Ni at 2.87 Å", "In": "4 Ni (1 at 2.53, 1 at 2.60 and 2 at 2.70 Å), 2 In at 2.96 Å and 4 Mg (1 at 3.07, 1 at 3.09 and 2 at 3.14 Å)"}, "lowest_mixture_of_other_formulas": [{"formula": "MgNi2In2", "space_group": "P-3m1", "share_of_atoms": 0.556, "formation_energy_eV_per_atom": -0.215, "structure_is_by_analogy": true}, {"formula": "Mg2NiIn", "space_group": "P6_3/mmc", "share_of_atoms": 0.444, "formation_energy_eV_per_atom": -0.171, "structure_is_from": "OQMD"}], "energy_above_that_mixture_meV_per_atom": 49}, "notes_on_the_results": {"notes": ["The crystal lies 71 meV per atom above another structure of this formula, one from Alexandria in space group Fddd. That structure has a formation energy of −0.218 eV per atom and 17.1 Å³ per atom, and is listed with 12 atoms in its primitive cell. On its own mesh of k-points, that structure's gap is zero in r²SCAN.", "No lower state came from starting with parallel spins."]}, "run_times": {"relaxation_and_ground_state": ["The learned potential PET-OMat, first guess at the structure, which DFT may not use (6 atoms): 8 s on 4 vCPUs (AMD EPYC).", "r²SCAN single point, 5 runs (6 atoms): from 10 s (280 k-points, light settings) to 30 s (768 k-points) on 4 vCPUs (Intel Xeon), summing to 1.8 min.", "r²SCAN relaxation, 2 runs (6 atoms): 12 s (336 k-points, 6 steps) and 14 s (768 k-points, 5 steps) on 16 vCPUs (Intel Xeon).", "r²SCAN single point with band energies (6 atoms, 420 k-points, bands at 538 k-points): 10 s on 16 vCPUs (Intel Xeon).", "Together these used 17 vCPU-minutes."]}}